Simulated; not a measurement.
{"formula": "GdTcRhSi2", "space_group": "I-4m2", "property": "electric field gradients and quadrupole couplings", "method": {"name": "r²SCAN", "program": "dft", "known_error": "In our tests on 74 crystals, none a known magnet or with a U, 83 quadrupole couplings lay typically 10% from the measured ones, but small ones can be far off, and in four salts with nearly degenerate d orbitals Fe's Mössbauer splittings were mostly 1.6 to 3 times too large."}, "notes": ["The gradients are for atoms at rest. Vzz is the tensor's principal value of largest size. A coupling is the size of eQVzz/h, for the isotope's tabulated quadrupole moment Q (Stone, IAEA, INDC(NDS)-0833, 2021).", "Spin–orbit coupling is left out, which can move the gradients at and beside Gd. In our tests it moved some heavy elements' by next to nothing, and Bi's in Bi₂Se₃ by over half.", "The gradient at Gd is less sure than the known error says: in our tests on three metals, Gd's was 0.4 to 1.6 times the measured one.", "The gradients are those of the magnetic state, whose order, uneven filling of the orbitals or slight distortion can give a site a gradient or an asymmetry that the structure's symmetry forbids. Where it makes a site's atoms differ, the largest is given. An NQR line leaves out the hyperfine field of that order, which would split it.", "The remaining notes are on the crystal's structure and ground state.", "r²SCAN can choose the wrong magnetic order in a metal."], "caution": "Some of these results are doubtful; see the notes after them.", "values": {"sites": {"Gd": {"Vzz_1e21_V_per_m2": -17.3, "asymmetry": 0.0, "Vzz_axis": "along c (towards a neighbouring Si)", "isotope": "155Gd", "quadrupole_coupling_size_MHz": 530, "highest_NQR_line_MHz": 265}, "Tc": {"Vzz_1e21_V_per_m2": 6.65, "asymmetry": 0.0, "isotope": "99Tc", "quadrupole_coupling_size_MHz": 20.7, "highest_NQR_line_MHz": 3.46}, "Rh": {"Vzz_1e21_V_per_m2": 6.82, "asymmetry": 0.0}, "Si": {"Vzz_1e21_V_per_m2": -2.62, "asymmetry": 0.81}}}, "structure": {"cell": {"a": 4.193, "c": 9.651}, "sites": [["Gd", "2a", 0, 0, 0], ["Tc", "2c", 0, 0.5, 0.25], ["Rh", "2d", 0, 0.5, 0.75], ["Si", "4e", 0, 0, 0.3682]], "relaxed_in": "r²SCAN", "starting_structure": "a calculated one from the Open Quantum Materials Database"}, "ground_state": {"method": "r²SCAN", "program": "dft", "energy_above_hull_meV_per_atom": 0, "magnetic_order": "ferromagnetic"}, "notes_on_the_results": {"notes": ["At Tc, Rh and Si, a coarser mesh of k-points may change the gradient by up to a quarter, or by 0.04 × 10²¹ V/m² where it is small.", "Where the asymmetry is near 1, Vzz's sign and axis say little."]}, "run_times": {"this_property": ["r²SCAN single point with electric field gradients (5 atoms, 4,800 k-points, spin-polarised): 92 s on 16 vCPUs (Intel Xeon).", "r²SCAN single point with electric field gradients (5 atoms, 2,025 k-points, spin-polarised): 2.4 min on 4 vCPUs (Intel Xeon).", "Together these used 34 vCPU-minutes."]}}